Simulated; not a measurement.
{"formula": "Y2O2Te", "space_group": "I4/mmm", "property": "electronic permittivity and Born charges", "method": {"name": "HSE06 perturbation theory, with the ions held, on the structure from r²SCAN", "program": "dft", "known_error": "In our tests of HSE06 on 19 crystals without moments, the electronic permittivity was typically 2% from the measured one, and at worst 35% too low."}, "notes": ["The indices and the reflectance, at normal incidence, hold well below the gap and above the vibrations, and the polarisability is by Clausius and Mossotti's relation. A single permittivity is a mean over directions, and the single index and the reflectance follow from the mean electronic permittivity. The principal indices are listed lowest first, and the birefringence is their spread.", "Tensors have x along a and y in the plane of a and b, and a Born tensor is that of the atom at its site's listed position, with a row for each direction of the field.", "The structure's stability wasn't tested in HSE06.", "The values leave out spin–orbit coupling.", "The remaining notes are on the crystal's structure and ground state.", "The gap in r²SCAN is typically 20 to 30% too narrow, by our tests."], "caution": "Some of these results are doubtful; see the notes after them.", "structure": {"cell": {"a": 3.924, "c": 12.464}, "sites": [["Y", "4e", 0, 0, 0.3367], ["O", "4d", 0, 0.5, 0.25], ["Te", "2a", 0, 0, 0]], "relaxed_in": "r²SCAN", "starting_structure": "a calculated one from the Materials Project"}, "values": {"electronic_permittivity": 6.11, "refractive_index": 2.47, "principal_refractive_indices": [2.264, 2.57, 2.57], "birefringence": 0.306, "reflectance_below_the_gap": 0.18, "electronic_polarisability_Å3_per_formula_unit": 14.4, "electronic_permittivity_tensor": [[6.61, 0, 0], [0, 6.61, 0], [0, 0, 5.13]], "born_charges_e": [{"site": "Y", "mean": 4.13, "tensor": [[4.31, 0, 0], [0, 4.31, 0], [0, 0, 3.77]]}, {"site": "O", "mean": -2.89, "tensor": [[-2.9, 0, 0], [0, -2.9, 0], [0, 0, -2.87]]}, {"site": "Te", "mean": -2.48, "tensor": [[-2.83, 0, 0], [0, -2.83, 0], [0, 0, -1.78]]}]}, "ground_state": {"method": "r²SCAN", "program": "dft", "energy_above_hull_meV_per_atom": 0, "magnetic_order": "none"}, "notes_on_the_results": {"notes": ["Where the gap without exact exchange is narrow or closed, as it is here, HSE06's electronic permittivity can be far off."]}, "run_times": {"this_property": ["HSE06 single point (5 atoms, 75 k-points): 7 s on 16 vCPUs (AMD EPYC).", "HSE06 DFPT permittivity and Born charges with their ground state (5 atoms, 75 k-points, 144-point k-mesh for the field's response in a reduced basis, 3,456-point k-mesh for the sum of the electric susceptibility, 3×3×3 k-mesh for the exact exchange in that response): 5.5 min on 32 vCPUs (AMD EPYC).", "Together these used 2.9 vCPU-hours."]}}